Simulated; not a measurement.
{"formula": "PdAuGe2", "space_group": "P2_1/m", "property": "plasma frequency and Fermi velocity", "method": {"name": "r²SCAN", "program": "The DFT code and BoltzTraP2 26.3.1", "known_error": "In our tests on 28 metals, its plasma frequencies missed the measured ones by 13% in the median and were mostly too high, most of all in the magnets Fe and FeSn, at 1.7 and 2.6 times the measured."}, "notes": ["BoltzTraP2 interpolated the bands from 1090 irreducible k-points. The sums over the Fermi surface are at 300 K, without spin–orbit coupling. The plasma frequency is Drude's, unscreened. All electrons are taken to have one mean free path λ, which isn't calculated. Correlations that make electrons heavier are left out."], "caution": "The crystal's structure or ground state is in some doubt; see the notes after the results.", "structure": {"cell": {"a": 5.707, "b": 3.378, "c": 7.428, "beta": 102.05}, "sites": [["Pd", "2e", -0.0441, 0.25, 0.3308], ["Au", "2e", 0.7853, 0.25, 0.8978], ["Ge", "2e", 0.3202, 0.25, 0.8493], ["Ge", "2e", 0.6755, 0.25, 0.5423]], "relaxed_in": "r²SCAN", "starting_structure": "a calculated one from the Alexandria database"}, "values": {"plasma_frequency_eV": 5.4, "rms_fermi_velocity_1e5_m_per_s": 8.26, "resistivity_times_mean_free_path_1e-16_ohm_m2": 14.8, "lowest_plasma_frequency_eV": 4.77, "highest_plasma_frequency_eV": 5.95, "resistivity_times_mean_free_path_along_best_axis_1e-16_ohm_m2": 12.6, "resistivity_times_mean_free_path_along_worst_axis_1e-16_ohm_m2": 17.9}, "ground_state": {"method": "r²SCAN", "program": "dft", "energy_above_hull_meV_per_atom": 121, "magnetic_order": "none"}, "notes_on_the_results": {"notes": ["The plasma frequency is 5.95 eV along b, 5.41 at 19° from a and 4.77 at 19° from the normal to the ab plane, with a root mean square of 5.40. On their own k-mesh, these sums have 0.29 states per eV and atom at the Fermi level.", "The resistivity times λ is 12.6 × 10⁻¹⁶ Ω m² along b, 14.7 at 22° from a and 17.9 at 8° from [101], with a harmonic mean of 14.8.", "The remaining notes are on the crystal's structure and ground state.", "The crystal's relaxation moved far from the starting structure.", "Another structure of this formula, one built by analogy with a form of PdAuSn₂, in space group P-3m1, lies 28 meV per atom below the crystal."]}, "run_times": {"this_property": ["r²SCAN single point with band energies, 5 runs (8 atoms, 320 k-points): from 15 s (bands at 155 k-points) to 28 s (bands at 404 k-points) on 16 vCPUs (Intel Xeon), summing to 98 s.", "BoltzTraP2, band interpolation and Boltzmann transport, 3 runs (8 atoms): from 11 s (6 bands, 1,090 irreducible k-points) to 17 s (6 bands, 404 irreducible k-points) on 4 vCPUs (AMD EPYC), summing to 40 s.", "Together these used 29 vCPU-minutes."]}}